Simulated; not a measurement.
{"formula": "SiC", "space_group": "P3m1", "property": "point defect", "of": {"defect": "interstitial Li"}, "method": {"name": "HSE06 supercell at one k-point, with the atoms held where r²SCAN left them after a search in PBEsol, and corrected for its size", "program": "VASP 6.6.1, with our DFT code for the band gap and the permittivities, and pydefect 0.10.1 for the correction", "known_error": "This sort of defect wasn't checked systematically, but donors' levels deeper than 0.1 eV were 0.3 eV from measured ones on average, and anion vacancies' 0.5 eV."}, "notes": ["Charges from +1 to −1 were calculated, in a supercell of 120 atoms whose images lie 10.7 Å apart. There, at one mean-value k-point, away from Γ, VASP relaxed eight defect structures with PBEsol, and then, with r²SCAN, the best at each charge that the defect held. A relaxation stops, often at its first step in the second functional, once it is predicted to gain under 4 meV more in the first or 8 meV in the second, and that gain is counted. One that runs out of steps may have up to 50 meV left. The size correction (after Kumagai and Oba) uses a static permittivity of 9.8 to 10.2 by axis.", "Only its likeliest places were calculated, so a lower one may have been missed. Only the nearest neighbours are listed, so longer bonds may be left out.", "The remaining notes are on the crystal's structure and ground state.", "The gap in r²SCAN is typically 20 to 30% too narrow, by our tests."], "caution": "Some of these results are doubtful; see the notes after them.", "structure": {"cell": {"a": 3.078, "c": 12.593}, "sites": [["Si", "1a", 0, 0, 0], ["Si", "1a", 0, 0, 0.4005], ["Si", "1b", "1/3", "2/3", 0.2001], ["Si", "1b", "1/3", "2/3", 0.6005], ["Si", "1c", "2/3", "1/3", 0.8003], ["C", "1a", 0, 0, 0.15], ["C", "1a", 0, 0, 0.5509], ["C", "1b", "1/3", "2/3", 0.3505], ["C", "1b", "1/3", "2/3", 0.7505], ["C", "1c", "2/3", "1/3", 0.9503]], "relaxed_in": "r²SCAN", "starting_structure": "a calculated one from the Materials Project"}, "values": {"host_band_gap_eV": 2.63, "stable_charges": [1, 0], "transition_levels": [{"charges": "+1/0", "above_valence_band_eV": 2.58, "below_conduction_band_eV": 0.05, "kind": "shallow donor"}]}, "ground_state": {"method": "r²SCAN", "program": "our DFT code", "energy_above_hull_meV_per_atom": 0, "magnetic_order": "none"}, "notes_on_the_results": {"notes": ["VASP then ran HSE06 on two of the defect's structures and on the perfect cell, with the atoms held. Those are the states that were stable in r²SCAN or might become so, and the hybrid hasn't tested any other charge. The valence-band top is the perfect cell's highest level, moved by r²SCAN's step from its k-point to the true top, and the gap of 2.6 eV is HSE06's by our DFT code.", "As the Fermi level rises through the gap, the defect's charge goes from +1 to 0. (+1/0) is shallow: no deeper state of its electron was found, and a hydrogen-like model with a calculated band mass of 0.36 free-electron masses binds it by roughly 0.05 eV. No negative state was found to be stable in the gap.", "Counting from the valence-band top, the study from r²SCAN's energies, in the same gap, has (+1/0) shallow, about 0.05 eV from the conduction-band bottom by a hydrogen-like model.", "At a charge of +1, it has 4 C at 1.89 Å and 6 Si at 2.26 Å.", "In HSE06 some of the charge is in a band at a charge of 0, so that state is left out.", "These further numbers aren't settled. A state at a charge of 0 isn't counted, since some of the charge is in a band. If it is counted, then by HSE06's own states, at +1 and 0, (+1/0) lies 0.08 eV inside the conduction band. The energy of so spread an electron depends on the cell. At its one k-point, the perfect crystal's lowest empty level lies 0.47 eV above the conduction-band bottom, and the electron gains up to 0.11 eV by exchange with itself.", "A shallow level's depth isn't the hybrid's own, since the model takes its mass and permittivity from the study in r²SCAN. HSE06 often makes so wide a gap too narrow, by a few tenths of an eV or, in the widest, by over 2 eV, so levels may lie further from one edge or both than is given, and one just inside the true gap may be missed.", "Another form of this crystal is 1 meV per atom lower, so this one may be unstable to a distortion that this supercell can't hold.", "The remaining notes are on the crystal's structure and ground state.", "Another structure of this formula is level with the crystal within the error of its estimate. The estimate rests on a stored DFT result in VASP's r²SCAN, shifted by a fit to the scale of our DFT code's r²SCAN. Only the shift depends on a structure that a learned potential relaxed."]}, "run_times": {"this_property": ["Our DFT code, r²SCAN single point (10 atoms, 144 k-points): 7 s on 4 vCPUs (AMD EPYC).", "Our DFT code, HSE06 single point with band energies (10 atoms, 144 k-points, bands at 1 k-point): 27 s on 16 vCPUs (AMD EPYC).", "Our DFT code, r²SCAN single point with band energies (10 atoms, 225 k-points, bands at 4 k-points): 5 s on 4 vCPUs (AMD EPYC).", "Our DFT code, r²SCAN DFPT Γ-point phonons, permittivity and Born charges with their ground state (10 atoms, 144 k-points, further k-points of its own for the field's response): 15 s on 16 vCPUs (AMD EPYC).", "pydefect, finite-size charge corrections, 9 runs: 2 to 3 s each on 4 vCPUs (AMD EPYC), summing to 25 s.", "Its runs, timed or not, include those on the perfect crystal, and the semilocal search for the defect's structures."]}}